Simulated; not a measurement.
{"formula": "SrCaTeSe", "space_group": "R3m", "property": "band gap", "method": {"name": "HSE06, without phonons or spin–orbit coupling, but for the values that name the coupling", "program": "dft", "known_error": "In our tests on 150 semiconductors to which it gave 1 to 4 eV, HSE06 missed the measured gap by 0.3 eV on average, and was up to about 1 eV too narrow in ionic ones."}, "notes": ["The change that spin–orbit coupling makes to the gap is from HSE06 made self-consistent with it.", "In our tests on 16 gaps under 4 eV, HSE06 with the coupling was 0.2 eV narrower than measured on average, and it can be 1 eV narrower in an ionic crystal.", "Coordinates of k are in the reciprocal axes of the conventional cell."], "structure": {"cell": {"a": 4.442, "c": 21.86}, "sites": [["Sr", "3a", 0, 0, 0], ["Ca", "3a", 0, 0, 0.4895], ["Te", "3a", 0, 0, 0.2401], ["Se", "3a", 0, 0, 0.7486]], "relaxed_in": "r²SCAN+rVV10", "starting_structure": "a calculated one from the Alexandria database"}, "values": {"band_gap_eV": 2.41, "gap_type": "indirect", "valence_top_at": "Γ", "conduction_bottom_at": "zone-boundary point k = (0, 0.5, 1)", "least_direct_gap_eV": 3.26, "least_direct_gap_at": "zone-boundary point k = (0, 0.5, 1)", "band_gap_with_spin_orbit_eV": 2.14, "least_direct_gap_with_spin_orbit_eV": 3.13}, "ground_state": {"method": "r²SCAN+rVV10", "program": "dft", "energy_above_hull_meV_per_atom": 42, "band_gap_eV": 2.0, "band_gap_with_spin_orbit_eV": 1.76, "magnetic_order": "none"}, "run_times": {"this_property": ["HSE06 single point with band energies (4 atoms, 108 k-points, bands at 1 k-point): 16 s on 16 vCPUs (AMD EPYC).", "HSE06 single point (4 atoms, 32 k-points): 7 s on 16 vCPUs (AMD EPYC).", "HSE06+SOC single point (4 atoms, 32 k-points): 28 s on 16 vCPUs (AMD EPYC).", "Together these used 14 vCPU-minutes."]}}